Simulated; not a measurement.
{"formula": "CdIn2Se4", "space_group": "I-4", "property": "effective masses", "method": {"name": "r²SCAN+rVV10 without spin–orbit coupling or phonons, as the bare bands' conductivity masses, averaged over each edge's carriers at 300 K", "program": "The DFT code and BoltzTraP2 26.3.1", "known_error": "In our tests against HSE06 with spin–orbit coupling, r²SCAN's mean masses were 8% off for the electrons of 12 semiconductors and 13% off for the holes of nine, which were mostly too light."}, "notes": ["A carrier's mass is the harmonic mean over directions.", "The distance to the next band is the least at one k-point, among the states within 0.1 eV of the edge.", "Spin–orbit coupling on its heavy atoms can change the masses markedly.", "Spin–orbit coupling splits a degenerate valence top, and can make the holes' density-of-states mass lighter.", "The remaining notes are on the crystal's structure and ground state.", "The gap in r²SCAN+rVV10 is typically 20 to 30% too narrow, by our tests."], "values": {"electron_mass_mₑ": 0.15, "electron_masses_by_direction_mₑ": {"in the ab plane": 0.14, "along c": 0.18}, "electron_density_of_states_mass_mₑ": 0.15, "effective_density_of_conduction_states_at_300_K_per_cm3": 1.4e+18, "conduction_bottom_at": "Γ", "distance_to_the_next_conduction_band_eV": 1.7, "hole_mass_mₑ": 0.78, "hole_masses_by_direction_mₑ": {"in the ab plane": 0.75, "along c": 0.83}, "hole_density_of_states_mass_mₑ": 1.7, "effective_density_of_valence_states_at_300_K_per_cm3": 5.5e+19, "valence_top_at": "Γ", "distance_to_the_next_valence_band_eV": 0.0}, "measured": ["Measured on CdIn2Se4 (α, P-42m): electron mass 0.15 m_e (300 K, thermoelectric power).", "Measured on CdIn2Se4 (phase not stated): electron mass 0.15 m_e (approximate, nearly independent of composition across the CdIn2Se4-CdIn2Te4 alloys, thermoelectric power).", "Measured on CdIn2Se4 (phase not stated): electron mass 0.15 m_e (approximate, thermoelectric power)."], "structure": {"cell": {"a": 5.881, "c": 11.56}, "sites": [["Cd", "2a", 0, 0, 0], ["In", "2b", 0, 0, 0.5], ["In", "2c", 0, 0.5, 0.25], ["Se", "8g", 0.2245, 0.2673, 0.6377]], "relaxed_in": "r²SCAN+rVV10", "starting_structure": "a calculated one from the Materials Project"}, "ground_state": {"method": "r²SCAN+rVV10", "program": "dft", "energy_above_hull_meV_per_atom": 0, "magnetic_order": "none"}, "notes_on_the_results": {"notes": ["Two bands meet at the valence top, to within 5 meV."]}, "run_times": {"this_property": ["r²SCAN+rVV10 single point with band energies (7 atoms, 4×4×4 k-mesh, bands at 39 k-points): 12 s on 4 vCPUs (AMD EPYC).", "r²SCAN+rVV10 single point with band energies, 5 runs (7 atoms, 4×4×4 k-mesh): from 11 s (bands at 258 k-points) to 15 s (bands at 232 k-points) on 16 vCPUs (AMD EPYC), summing to 65 s.", "BoltzTraP2, band interpolation and Boltzmann transport (7 atoms, 4 bands, 767 irreducible k-points): 29 s on 4 vCPUs (AMD EPYC).", "Together these used 20 vCPU-minutes."]}}